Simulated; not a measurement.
{"formula": "Fr3V2Br9", "space_group": "P6_3/mmc", "property": "phonon spectrum", "method": {"name": "harmonic phonons by finite displacements in r²SCAN+U+rVV10", "program": "The DFT code for the forces and phonopy 4.13 for the interpolation, with our own scripts for the force constants and sums", "known_error": "In our tests of r²SCAN on magnetic insulators, mostly with a U, the highest optical frequency at Γ, without any longitudinal shift, was typically 1% from the measured one and at worst 35% (17 crystals), and the entropy, which lacks the spins' part, up to 22% too low (4)."}, "notes": ["The force constants are from frozen waves at 4 distinct wavevectors, on a superlattice that is at least 15 Å across.", "The LO–TO splitting is from Born charges and ε∞ found by perturbation theory with PBEsol+U, on the crystal as relaxed in PBEsol+U, with a U of 2.4 eV on V, so the longitudinal modes and the highest frequency are less sure than the rest.", "The optical frequencies at Γ are without the shift of the longitudinal modes.", "The sums over the modes are given whether or not the crystal survives to each temperature, and leave out anharmonicity, thermal expansion and the spins' part.", "An instability between the calculated wavevectors could be missed, as could a weak one to a uniform strain.", "The Debye temperature is that of a Debye spectrum with the same mean frequency, and can lie far from the usual one, which rests on the sound waves.", "The dispersion's lines are in the reciprocal axes of the conventional cell, and run from Γ up to the wave that doubles the primitive cell. A point with * is interpolated, which is least sure for the lowest branches, and can make a real mode imaginary. At ζ = 0 the longitudinal modes have their shift for that direction.", "The vibrations are calculated without spin–orbit coupling, which can shift them with such heavy atoms.", "The remaining notes are on the crystal's structure and ground state.", "Nearly all the compounds of Fr from which the hull is built are copies of like elements' compounds, so a missing competing phase is likelier than usual.", "In our tests on five chlorides and bromides, the gap in r²SCAN with a U was up to 1.5 eV too narrow.", "r²SCAN+U+rVV10 can choose the wrong magnetic order, or give one to a crystal that really has none."], "caution": "The crystal's structure or ground state is in some doubt; see the notes after the results.", "structure": {"cell": {"a": 7.624, "c": 18.725}, "sites": [["Fr", "2b", 0, 0, 0.25], ["Fr", "4f", "1/3", "2/3", 0.0802], ["V", "4f", "1/3", "2/3", 0.6573], ["Br", "6h", 0.5133, 0.0266, 0.25], ["Br", "12k", 0.1736, 0.3472, 0.5888]], "relaxed_in": "r²SCAN+U+rVV10 (U = 1 eV on V)", "starting_structure": "a guess, made by putting other elements into another crystal's structure, with its cell estimated from like compounds, by learned potentials and a fit to DFT's volumes"}, "values": {"has_imaginary_modes": false, "highest_frequency_cm-1": 290, "optical_frequencies_at_gamma_cm-1": [17, 17, 22, 22, 31, 32, 32, 39, 39, 40, 40, 40, 42, 43, 44, 50, 50, 50, 53, 53, 55, 55, 55, 55, 55, 56, 56, 62, 62, 64, 64, 65, 68, 81, 81, 83, 83, 87, 88, 89, 89, 92, 92, 93, 93, 104, 104, 105, 105, 113, 114, 117, 117, 117, 117, 119, 119, 120, 120, 130, 131, 131, 131, 132, 132, 161, 166, 170, 170, 238, 250, 250, 255, 255, 264, 264, 265, 270, 270, 276, 277], "highest_longitudinal_frequency_at_gamma_cm-1": 290, "frequencies_at_zone_boundary_cm-1": {"A": [10, 10, 10, 10, 20, 20, 28, 28, 28, 28, 40, 40, 40, 40, 40, 40, 45, 45, 51, 51, 52, 52, 52, 52, 55, 55, 55, 55, 58, 58, 64, 64, 64, 64, 67, 67, 82, 82, 82, 82, 88, 88, 89, 89, 93, 93, 93, 93, 105, 105, 105, 105, 114, 114, 117, 117, 117, 117, 120, 120, 120, 120, 130, 130, 132, 132, 132, 132, 166, 166, 170, 170, 252, 252, 252, 252, 264, 264, 267, 267, 267, 267, 276, 276], "M": [24, 25, 29, 31, 31, 34, 35, 36, 37, 37, 38, 38, 42, 43, 44, 45, 49, 50, 50, 50, 50, 52, 52, 53, 53, 54, 57, 59, 60, 61, 64, 65, 65, 69, 71, 73, 79, 82, 84, 85, 86, 87, 88, 91, 92, 92, 94, 95, 103, 104, 106, 108, 111, 111, 116, 116, 118, 118, 119, 119, 120, 121, 127, 127, 130, 132, 137, 141, 160, 161, 167, 167, 231, 237, 246, 252, 253, 260, 265, 266, 266, 267, 274, 289], "L": [26, 26, 27, 27, 34, 34, 35, 35, 36, 36, 39, 39, 42, 42, 44, 44, 49, 49, 51, 51, 51, 51, 52, 52, 54, 54, 59, 59, 60, 60, 63, 63, 67, 67, 73, 73, 81, 81, 82, 82, 87, 87, 90, 90, 92, 92, 94, 94, 104, 104, 107, 107, 111, 111, 116, 116, 118, 118, 119, 119, 120, 120, 127, 127, 131, 131, 139, 139, 160, 160, 167, 167, 234, 234, 249, 249, 257, 257, 264, 264, 265, 265, 284, 284]}, "dispersion_cm-1": {"(ζ, 0, 0)": {"ζ = 0": [0, 0, 0, 17, 17, 22, 22, 31, 32, 32, 39, 39, 40, 40, 40, 42, 43, 44, 49, 50, 50, 53, 53, 55, 55, 55, 55, 56, 56, 62, 62, 62, 64, 65, 65, 68, 81, 81, 83, 83, 87, 89, 89, 89, 92, 93, 93, 93, 104, 104, 105, 105, 113, 114, 117, 117, 117, 118, 119, 119, 120, 120, 130, 131, 131, 131, 132, 133, 161, 166, 170, 170, 238, 250, 250, 255, 255, 264, 264, 265, 270, 276, 277, 290], "ζ = 1/4*": [14, 15, 24, 26, 26, 29, 31, 34, 35, 38, 39, 39, 39, 41, 42, 42, 43, 43, 49, 50, 50, 51, 52, 55, 56, 56, 57, 57, 59, 60, 62, 63, 65, 67, 68, 70, 80, 82, 84, 85, 85, 88, 89, 90, 91, 93, 93, 95, 103, 105, 105, 107, 112, 113, 116, 117, 117, 118, 119, 120, 120, 120, 128, 129, 130, 132, 134, 137, 160, 164, 168, 169, 234, 246, 248, 251, 254, 262, 265, 267, 268, 271, 273, 290], "ζ = 1/2": [24, 25, 29, 31, 31, 34, 35, 36, 37, 37, 38, 38, 42, 43, 44, 45, 49, 50, 50, 50, 50, 52, 52, 53, 53, 54, 57, 59, 60, 61, 64, 65, 65, 69, 71, 73, 79, 82, 84, 85, 86, 87, 88, 91, 92, 92, 94, 95, 103, 104, 106, 108, 111, 111, 116, 116, 118, 118, 119, 119, 120, 121, 127, 127, 130, 132, 137, 141, 160, 161, 167, 167, 231, 237, 246, 252, 253, 260, 265, 266, 266, 267, 274, 289]}, "(ζ, ζ, 0)": {"ζ = 0": [0, 0, 0, 17, 17, 22, 22, 31, 32, 32, 39, 39, 40, 40, 40, 42, 43, 44, 49, 50, 50, 53, 53, 55, 55, 55, 55, 56, 56, 62, 62, 62, 64, 65, 65, 68, 81, 81, 83, 83, 87, 89, 89, 89, 92, 93, 93, 93, 104, 104, 105, 105, 113, 114, 117, 117, 117, 118, 119, 119, 120, 120, 130, 131, 131, 131, 132, 133, 161, 166, 170, 170, 238, 250, 250, 255, 255, 264, 264, 265, 270, 276, 277, 290], "ζ = 1/3*": [30, 30, 30, 34, 34, 36, 36, 37, 37, 39, 39, 39, 39, 40, 40, 43, 49, 49, 50, 50, 51, 52, 54, 54, 55, 55, 59, 59, 59, 60, 64, 65, 65, 69, 72, 72, 80, 82, 82, 85, 85, 87, 88, 92, 92, 92, 94, 94, 105, 105, 105, 107, 111, 111, 116, 117, 117, 117, 119, 120, 120, 120, 127, 127, 132, 136, 136, 136, 160, 160, 166, 166, 232, 232, 250, 252, 252, 264, 264, 264, 267, 271, 271, 283], "ζ = 1/2": [24, 25, 29, 31, 31, 34, 35, 36, 37, 37, 38, 38, 42, 43, 44, 45, 49, 50, 50, 50, 50, 52, 52, 53, 53, 54, 57, 59, 60, 61, 64, 65, 65, 69, 71, 73, 79, 82, 84, 85, 86, 87, 88, 91, 92, 92, 94, 95, 103, 104, 106, 108, 111, 111, 116, 116, 118, 118, 119, 119, 120, 121, 127, 127, 130, 132, 137, 141, 160, 161, 167, 167, 231, 237, 246, 252, 253, 260, 265, 266, 266, 267, 274, 289]}, "(0, 0, ζ)": {"ζ = 0": [0, 0, 0, 17, 17, 22, 22, 31, 32, 32, 39, 39, 40, 40, 40, 42, 43, 45, 49, 50, 50, 53, 55, 55, 55, 55, 55, 56, 56, 61, 62, 62, 64, 64, 65, 68, 81, 81, 83, 83, 87, 89, 89, 89, 92, 92, 93, 93, 104, 104, 105, 105, 114, 114, 117, 117, 117, 117, 119, 119, 120, 120, 130, 131, 131, 131, 132, 132, 165, 166, 170, 170, 250, 250, 255, 255, 262, 264, 264, 265, 270, 270, 276, 277], "ζ = 1/4*": [5, 5, 11, 14, 14, 25, 25, 28, 31, 31, 39, 39, 40, 40, 40, 40, 44, 45, 50, 50, 50, 52, 54, 54, 55, 55, 56, 56, 56, 60, 62, 62, 64, 64, 65, 68, 81, 81, 83, 83, 87, 89, 89, 89, 92, 92, 93, 93, 104, 104, 105, 105, 114, 114, 117, 117, 117, 117, 119, 119, 120, 120, 130, 131, 131, 131, 132, 132, 165, 166, 170, 170, 250, 250, 254, 254, 263, 265, 265, 265, 269, 269, 276, 277], "ζ = 1/2": [10, 10, 10, 10, 20, 20, 28, 28, 28, 28, 40, 40, 40, 40, 40, 40, 45, 45, 51, 51, 52, 52, 52, 52, 55, 55, 55, 55, 58, 58, 64, 64, 64, 64, 67, 67, 82, 82, 82, 82, 88, 88, 89, 89, 93, 93, 93, 93, 105, 105, 105, 105, 114, 114, 117, 117, 117, 117, 120, 120, 120, 120, 130, 130, 132, 132, 132, 132, 166, 166, 170, 170, 252, 252, 252, 252, 264, 264, 267, 267, 267, 267, 276, 276]}}, "density_of_states": {"bin_width_cm-1": 20, "percent_of_modes": [1, 14, 20, 8, 14, 15, 9, 0, 4, 0, 0, 2, 5, 6, 1]}, "mean_frequency_cm-1": 106, "mean_frequency_by_element_cm-1": {"Fr": 43, "V": 216, "Br": 102}, "debye_temperature_of_the_mean_frequency_K": 203, "widest_gap_cm-1": 61, "branch_groups": [{"branches": 48, "range_cm-1": [0, 95], "kinetic_energy_percent": {"Br": 59, "Fr": 37}}, {"branches": 20, "range_cm-1": [103, 141], "kinetic_energy_percent": {"Br": 94}}, {"branches": 4, "range_cm-1": [160, 170], "kinetic_energy_percent": {"Br": 92}}, {"branches": 12, "range_cm-1": [231, 290], "kinetic_energy_percent": {"V": 74, "Br": 26}}], "zero_point_energy_meV_per_atom": 19.7, "vibrational_free_energy_meV_per_atom": {"50 K": 18, "100 K": 9, "200 K": -24, "298 K": -68, "600 K": -247, "1000 K": -544}, "vibrational_entropy_J_per_K_mol_atoms": {"50 K": 11.0, "100 K": 22.9, "200 K": 38.1, "298 K": 47.7, "600 K": 64.8, "1000 K": 77.5}, "isochoric_heat_capacity_J_per_K_mol_atoms": {"50 K": 14.1, "100 K": 20.1, "200 K": 23.4, "298 K": 24.2, "600 K": 24.7, "1000 K": 24.9}, "isochoric_specific_heat_at_298_K_J_per_g_K": 0.227, "mean_on_site_force_constant_N_per_m": {"Fr": 27, "V": 159, "Br": 62}, "rms_displacement_along_one_axis_at_298_K_Å": {"Fr": 0.161, "V": 0.133, "Br": 0.152}, "rms_displacement_along_one_axis_at_0_K_Å": {"Fr": 0.044, "V": 0.048, "Br": 0.052}, "rms_displacement_by_axis_at_298_K_Å": {"Fr": {"c": 0.165, "perpendicular to c": 0.158}, "V": {"c": 0.131, "perpendicular to c": 0.133}, "Br": {"c": 0.154, "perpendicular to c": 0.151}}}, "ground_state": {"method": "r²SCAN+U+rVV10", "program": "dft", "energy_above_hull_meV_per_atom": 0, "magnetic_order": "ferromagnetic", "kind_of_order_is_decided_in_this_method": false}, "notes_on_the_results": {"notes": ["The zone's boundary is listed only where a wave doubles the cell. The softest mode there has 48% of its kinetic energy on Br and 45% on Fr, and moves the atoms mostly perpendicular to c.", "The forces are those of its calculated ferromagnetic order at 0 K.", "The remaining notes are on the crystal's structure and ground state.", "The magnetic order is undecided, since the lowest states are too close to rank with confidence.", "The gap depends on the order: in r²SCAN+U+rVV10 and on the same k-points, another state, with opposed spins and no net moment, has a gap that is 0.15 eV wider."]}, "run_times": {"this_property": ["r²SCAN+U+rVV10 single point, 45 runs (spin-polarised): from 60 s (28 atoms, 32 k-points) to 36 min (56 atoms, 16 k-points) on 16 vCPUs (AMD EPYC), summing to 15 h.", "PBEsol+U single point, 2 runs (28 atoms, 18 k-points, spin-polarised): 37 to 43 s each on 4 vCPUs (AMD EPYC).", "PBEsol+U single point (28 atoms, 50 k-points, spin-polarised): 20 s on 16 vCPUs (AMD EPYC).", "PBEsol+U search for the lowest filling of the orbitals (28 atoms, 4 k-points, spin-polarised, light settings): 89 s on 4 vCPUs (AMD EPYC).", "PBEsol+U relaxation (28 atoms, 18 k-points, spin-polarised, 7 steps): 80 s on 16 vCPUs (AMD EPYC).", "PBEsol+U single point with band energies, 2 runs (28 atoms, 50 k-points, spin-polarised): 34 s (bands at 27 k-points) and 44 s (bands at 18 k-points) on 16 vCPUs (AMD EPYC).", "PBEsol+U DFPT permittivity and Born charges with their ground state (28 atoms, 32 k-points, 72-point k-mesh for the field's response in a reduced basis, spin-polarised): 6.5 min on 32 vCPUs (AMD EPYC).", "phonopy, phonon spectrum and thermal properties from given force constants (28 atoms): 4 s on 4 vCPUs (AMD EPYC).", "phonopy, phonon density of states from given force constants (28 atoms): 2 s on 4 vCPUs (AMD EPYC).", "phonopy, phonon dispersion from given force constants (28 atoms): 2 s on 4 vCPUs (AMD EPYC).", "Together these used 241 vCPU-hours."]}}